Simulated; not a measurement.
{"formula": "Nd5As2O10Cl", "space_group": "C2/m", "property": "electronic permittivity and Born charges", "method": {"name": "HSE06 perturbation theory, with the ions held, on the structure from r²SCAN", "program": "our DFT code", "known_error": "In our tests of HSE06 on 19 crystals without moments, the electronic permittivity was typically 2% from the measured one, and at worst 35% too low, but no tested crystal had 4f in the core."}, "notes": ["The indices and the reflectance, at normal incidence, hold well below the gap and above the vibrations, and the polarisability is by Clausius and Mossotti's relation. A single permittivity is a mean over directions, and the single index and the reflectance follow from the mean electronic permittivity. The principal indices are listed lowest first, and the birefringence is their spread.", "Tensors have x along a and y in the plane of a and b, and a Born tensor is that of the atom at its site's listed position, with a row for each direction of the field. An element's sites are numbered in the structure's order.", "The structure's stability wasn't tested in HSE06.", "The remaining notes are on the crystal's structure and ground state.", "Nd is calculated as trivalent, with its 4f electrons held in the core, so their moment and levels are left out. Its PAW file is pslibrary's, regenerated with an added f projector that was set by agreement with VASP.", "The gap in r²SCAN is usually too narrow, but the 4f levels that are left out, above all Pr's and Tb's, can really lie inside a wide gap, and make the real one narrower still."], "caution": "Some of these results are doubtful; see the notes after them.", "structure": {"cell": {"a": 12.483, "b": 5.695, "c": 9.069, "beta": 116.65}, "sites": [["Nd", "2a", 0, 0, 0], ["Nd", "4i", 0.2525, 0, 0.8703], ["Nd", "4i", 0.5015, 0, 0.2936], ["As", "4i", 0.2159, 0, 0.3911], ["O", "4i", 0.3587, 0, 0.3962], ["O", "8j", 0.1199, 0.2536, 0.9153], ["O", "8j", 0.1424, 0.2333, 0.2474], ["Cl", "2c", 0, 0, 0.5]], "relaxed_in": "r²SCAN", "starting_structure": "a calculated one from the Materials Project"}, "values": {"electronic_permittivity": 3.89, "refractive_index": 1.97, "principal_refractive_indices": [1.925, 1.984, 2.01], "birefringence": 0.085, "reflectance_below_the_gap": 0.107, "electronic_polarisability_Å3_per_formula_unit": 33.8, "electronic_permittivity_tensor": [[3.94, 0, 0.15], [0, 3.94, 0], [0.15, 0, 3.8]], "born_charges_e": [{"site": "Nd1", "mean": 4.01, "tensor": [[4.42, 0, -0.09], [0, 3.46, 0], [-0.02, 0, 4.15]]}, {"site": "Nd2", "mean": 3.87, "tensor": [[3.81, 0, -0.01], [0, 4.27, 0], [-0.05, 0, 3.52]]}, {"site": "Nd3", "mean": 4.07, "tensor": [[4.22, 0, 0.33], [0, 3.89, 0], [0.52, 0, 4.11]]}, {"site": "As", "mean": 2.71, "tensor": [[2.97, 0, 0.57], [0, 2.77, 0], [0.48, 0, 2.38]]}, {"site": "O1", "mean": -2.27, "tensor": [[-3.94, 0, 0.28], [0, -1.13, 0], [-0.22, 0, -1.75]]}, {"site": "O2", "mean": -2.53, "tensor": [[-2.45, 0.01, -0.21], [0.06, -2.74, 0.11], [-0.26, 0.15, -2.4]]}, {"site": "O3", "mean": -2.29, "tensor": [[-1.82, 0.39, -0.36], [0.13, -2.68, 0.82], [-0.11, 0.45, -2.37]]}, {"site": "Cl", "mean": -1.48, "tensor": [[-1.48, 0, 0.01], [0, -1.38, 0], [0.07, 0, -1.57]]}]}, "ground_state": {"method": "r²SCAN", "program": "our DFT code", "energy_above_hull_meV_per_atom": 0, "magnetic_order_without_4f_moments": "none"}, "notes_on_the_results": {"notes": ["The field's k-mesh was a little too coarse. So HSE06's response is corrected by two thirds of the change that r²SCAN shows from that mesh to a converged one, since HSE06's electronic permittivity changed by about that share in our tests. Uncorrected, the mean electronic permittivity is 3.87."]}, "run_times": {"this_property": ["Our DFT code, HSE06 single point (18 atoms, 12 k-points): 64 s on 16 vCPUs (AMD EPYC).", "Our DFT code, HSE06 DFPT permittivity and Born charges with their ground state (18 atoms, 12 k-points): 12 min on 16 vCPUs (AMD EPYC).", "Our DFT code, r²SCAN DFPT permittivity and Born charges with their ground state, 2 runs (18 atoms): 59 s (12 k-points) and 3.5 min (36 k-points, 96-point k-mesh for the field's response in a reduced basis) on 16 vCPUs (AMD EPYC).", "Together these used 4.7 vCPU-hours."]}}